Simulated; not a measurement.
{"material": "amorphous In₅₆Mg₂₄Si₂₀ oxide", "nominal_atomic_percent": {"In": 22.58, "Mg": 9.68, "O": 59.68, "Si": 8.06}, "how_its_cells_were_made": "The learned potential PET-MAD-S 1.6 cooled 6 melts of about 99 atoms (starting temperature 3200 to 3900 K) at 71 to 86 K/ps, with its pressure corrected to DFT's, to 45% of their starting temperature, and then to 300 K in a few ps. VASP, in r²SCAN+rVV10 without spin, then relaxed each glass's atoms and volume at 0 K. Springs kept the hot anions from pairing. So fast a quench leaves more disorder than a real glass has, and the composition may really crystallise or unmix.", "cells": 6, "density": {"method": "The volume that VASP's r²SCAN+rVV10 gave after the learned potential's quench.", "known_error": "It was 4% from the measured density (root mean square) in 45 oxide glasses and dense films.", "g_per_cm3": 5.29}, "thermal_conductivity": {"method": "Calculated by the harmonic theory of Allen and Feldman, in r²SCAN+rVV10 without spin, by our plane-wave PAW DFT code. That relaxed each cell's atoms again at its volume, to 0.003 eV/Å, and found its force constants by perturbation theory, at 500 eV and Γ. They were interpolated to 4×4×4 wavevectors, with the long-ranged forces of the Born charges. A mode's diffusivity sums its couplings to the others by the heat flux, and we gave that sum's delta function a Gaussian's standard deviation of 1.1 to 1.2 meV, which is four spacings of the lower half of the modes. The modes have Bose–Einstein statistics, and the structure is frozen at every temperature. Anharmonicity, the long free paths of sound waves, any electrons' heat and a film's interfaces are left out.", "known_error": "It usually reads low, and it failed its check on films. For about 55 bulk oxide glasses at room temperature, it gave a median 0.8 of the measured value, and 0.65 to 1.1 for eight in ten. About a quarter of those were measured as diffusivities, which we multiplied by our own heat capacities. For 19 oxide and nitride films the median was 0.8 too, but that range was 0.5 to 1.6, and it predicted the changes between one laboratory's films no better than assuming none. In–Zn and In–Ga–Zn oxides read 0.45 to 0.75, and no oxide of Hf or Zr could be checked. Other temperatures are nearly unchecked, and the cold values can be much lower still, as Si₃N₄'s was at 100 K.", "numerical_tests": "In tests on three to fourteen oxide cells each, other k-points, a higher cutoff or HSE06 moved the value at 300 K by under 2%. Twice the atoms moved Al₂O₃'s by 2%, and SiO₂'s by −1 ± 8%. VASP's force constants, with our own sum, agreed within 3% in two cells.", "cautions": ["Some of these results are doubtful; see the notes after them."], "at_300_k_w_per_m_k": 0.739, "its_standard_error_over_the_cells": 0.008, "by_cell_at_300_k_w_per_m_k": {"1": 0.761, "2": 0.752, "3": 0.718, "4": 0.729, "5": 0.753, "6": 0.719}, "thermal_diffusivity_at_300_k_mm2_per_s": 0.304, "by_temperature_w_per_m_k": {"100 K": 0.401, "150 K": 0.537, "200 K": 0.631, "250 K": 0.695, "300 K": 0.739, "400 K": 0.793, "500 K": 0.823, "600 K": 0.841}, "notes_on_the_results": {"cautions": ["In cell 2, some interpolated modes away from Γ are imaginary, and are left out."]}}, "minimum_thermal_conductivity": {"method": "Cahill and Pohl's formula, for comparison, with the speeds of sound from Voigt's averages of VASP's r²SCAN+rVV10 elastic constants. For those a learned potential proposed how the ions follow a strain.", "known_error": "For about 75 oxides and nitrides, the value at 300 K was a median 1.0 times the measured one, and 0.7 to 1.6 for eight in ten. Such cells' Young's moduli average about a fifth under the measured ones, so the speeds are probably a tenth low.", "longitudinal_and_transverse_speeds_km_per_s": [5.3, 2.66], "at_300_k_w_per_m_k": 0.97, "at_high_temperature_w_per_m_k": 1.1}, "thermodynamics": {"method": "Our harmonic sums over the same r²SCAN+rVV10 modes of our DFT code, at constant volume.", "known_error": "They weren't checked against measurements. They leave out anharmonicity, expansion, the glass transition and the configurational entropy.", "heat_capacity_j_per_g_k": {"100 K": 0.19, "150 K": 0.286, "200 K": 0.36, "250 K": 0.416, "300 K": 0.459, "400 K": 0.514, "500 K": 0.547, "600 K": 0.567}, "vibrational_entropy_at_300_k_j_per_k_and_mole_of_atoms": 19.4, "zero_point_energy_mev_per_atom": 72.5}, "vibrations": {"method": "Our sums over the same harmonic r²SCAN+rVV10 modes and Allen–Feldman diffusivities of our DFT code, with the cells pooled. A participation ratio is 1 where all atoms share a mode's energy equally.", "known_error": "They weren't checked against measurements. In four cells of various glasses, VASP's wavenumbers agreed within about 5 cm⁻¹ (root mean square). So small a cell describes the lowest band poorly, and overstates a localised mode's participation ratio.", "columns": ["per cent of the modes", "their mean diffusivity in mm²/s", "per cent of the conductivity at 300 K", "their mean participation ratio at Γ", "per cent of the infrared intensity at Γ, by the Born charges of every cell"], "by_wavenumber_per_cm": {"0 to 100": [9.1, 0.551, 22.3, 0.21, 1.2], "100 to 200": [18.6, 0.39, 31.1, 0.33, 5.9], "200 to 300": [14.8, 0.274, 16.1, 0.38, 10.9], "300 to 400": [14.3, 0.243, 12.3, 0.32, 12.9], "400 to 500": [13.2, 0.225, 9.1, 0.3, 19.7], "500 to 600": [12.3, 0.208, 6.6, 0.26, 14.1], "600 to 700": [6.2, 0.111, 1.5, 0.1, 6.2], "700 to 800": [2.0, 0.042, 0.2, 0.05, 3.1], "800 to 900": [3.9, 0.058, 0.3, 0.07, 9.9], "900 to 1000": [4.1, 0.105, 0.4, 0.08, 11.5], "1000 to 1100": [1.4, 0.085, 0.1, 0.04, 4.6]}}, "dielectric_response": {"method": "Perturbation theory in r²SCAN+rVV10 by our DFT code, on a shifted 2×2×2 mesh, with the ions' part from the harmonic modes at Γ. One soft mode can dominate that part in a cell, so these are medians over every cell.", "known_error": "These weren't themselves checked against measurements. In 356 oxide cells both constants were a median 2% above those of a method in VASP, whose static constant erred by about 25% against measured oxides. That one was 1.6 to 1.8 times too high for five of nine films with much La or Zr, and only 0.4 to 0.6 of the four highest measured constants, those of Nb₂O₅, SrTa₂O₆, LaLuO₃ and a bismuth borate.", "electronic_dielectric_constant": 3.66, "static_dielectric_constant": 11.9, "mean_born_charges_e": {"In": 3.16, "Mg": 2.11, "O": -1.97, "Si": 3.18}}, "run_times": ["r²SCAN+rVV10 relaxation, perturbation theory with a field and Allen–Feldman sums in our DFT code, 6 runs (97 to 104 atoms): 516 to 615 s each on 16 vCPUs (AMD EPYC)."]}